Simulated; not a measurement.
{"fragment": "AlCl3", "formula": "AlCl3", "covered_by": "(EtCp)*, 4 in the cell, or 2.5 a nm²", "abbreviations": {"EtCp": "ethylcyclopentadienyl, C7H9"}, "face": "RuAl(100)", "about": "Part of a network of reactions for the thermal atomic layer deposition of RuAl on itself. The slab was cut from the crystal at rev-vdW-DF2's lattice (a = 2.993 Å), and is 8.8 Å thick, with its lowest 57% of atoms held and Al outermost. In rev-vdW-DF2 it had the lowest surface energy of 8 endings of 5 low-index faces that aren't polar, each in its smallest cell, at chemical potentials midway between those of the film's equilibria with its two neighbouring solids. In rev-vdW-DF2's tests of this slab with Cl, CO and an adatom, a finer k-mesh than the energies' moved an energy of adsorption by up to 0.02 eV (0.9%), a wider cell (where the site was the same) by 0.02 eV (0.9%), and more held layers by 0.02 eV (1.2%), where the percentages are of those energies' mean size.", "method": "Plane-wave PAW DFT in our DFT code. rev-vdW-DF2 made the structures and vibrations, from starts that learned potentials proposed, and r²SCAN+rVV10, optB88-vdW and RPBE are single points on those structures. optB88-vdW is close kin to rev-vdW-DF2, so their agreement shows little. RPBE has no dispersion, so it binds large fragments too weakly, to the slab and to each other. A star marks what is adsorbed. Energies are electronic, with no zero-point energy unless they say so. PET-MAD ran with D3 dispersion. The slab is Al72Ru54, with its lowest 72 atoms held, in a cell of 1.61 nm² by 30 Å, with a dipole correction. Its k-mesh is 2×2 shifted for structures and 3×3 for energies, which are extrapolated from a Gaussian smearing of 0.2 eV. Each energy had a search for lower electronic states. rev-vdW-DF2's also tested for a magnet, and the other methods have spin only where it found one. In a bond or a structure the slab's atoms are marked (s) and the layer's (l), and z is from the slab's highest atom under the layer alone. Atoms count as bonded within 1.22 times the sum of their covalent radii plus 0.1 Å, and hollows of different stacking aren't told apart. Wavenumbers are with the slab held still, so by the reduced mass the stretch of a bond to one of its atoms is too low, by up to about half where that atom is much the lighter. The layer is held still too, so the stretch of a heavy atom's bond to one of its light atoms can be several times too low. The layer's copies are spectators, and whatever the equation names is added to them. Every structure has that same count, which stay whole on the slab but are arranged anew, and its energy is taken against the layer alone, as its own search arranged it, which needn't be the lowest way. What is added can squeeze the spectators into the rest of a small cell, which can cost more than on a wide face at this coverage. Only a metal atom that is added, bare or in a complex, may bond to spectators, and not if one of its ligands is their like. Any other bond to one counts as another species, and so as another step. Whether such a layer would form, or last at a process's temperature, isn't tested here.", "the_layer_alone_in_rev-vdW-DF2": {"copies_by_their_bonds": {"C to 1 Al": 4}}, "known_errors": ["Against 9 binding energies of H, O and small molecules on Ru, Rh and Ir, derived from measurements, the mean absolute error was 0.33 eV (29% of the mean size) in rev-vdW-DF2, 0.49 (43%) in r²SCAN+rVV10, 0.33 (29%) in optB88-vdW and 0.29 (25%) in RPBE. In rev-vdW-DF2, all of them were too strong. RPBE's error is mostly that of NH₃ and two alkanes, which it binds too weakly or not at all. In rev-vdW-DF2, 7 differences between them of over 0.2 eV (0.61 on average) were 25% off, and 100% had the right sign. So rev-vdW-DF2 missed our pass mark (0.2 eV and 25%, with differences under 50% off and 85% right in sign). Trends between faces are barely tested. No measured case had a halogen, a precursor or a large ligand, or was on Mo or a compound.", "In all 26 whole reactions that were checked against tabulated enthalpies (of metal halides, carbonyls and RuO₄), all four methods put the way from the gaseous precursor to the film too far uphill, by a mean 1.6 to 1.9 eV a molecule (47% to 57% of the mean size). Their spread doesn't show this error, and how it's shared among the steps is unknown.", "That check is of clean faces. Among spectators only two values were checked, water's binding among O on Ru and CO's barrier to burning among O on Rh (with 0.44 of a layer, against the measured 0.5), and the mean absolute error was 0.18 eV (20% of the mean size) in rev-vdW-DF2, 0.33 (37%) in r²SCAN+rVV10, 0.18 (21%) in optB88-vdW and 0.27 (30%) in RPBE. These are too few for a pass.", "A lower arrangement may exist. A fragment that is no step's reactant has seldom had such a start.", "Of 161 random states and tops on covered faces, a search twice as long from another seed found one lower by over 0.1 eV for 29 (18%), by 1.12 eV at most, and only a higher one for 25. It found one for 1 of the 2 that had none.", "In 14 random cases with no spin in the narrower cells, VASP's r²SCAN+rVV10 gave the saddles' heights over their two ends within 0.008 eV of this program's on average (1.0% of their mean size), and 0.04 eV at worst."], "search": "The learned potential PET-MAD relaxed 56 starts, and then 32 changes to the lowest. The starts brought the free molecule down onto the layer or into a hole in it, or took its poses from the clean face, so a lower form may lie behind a barrier. Some were set aside, as two spectators came within bonding distance (1 start). Another learned potential relaxed the lowest again. DFT relaxed 6 of the proposed structures.", "reaction": "AlCl3(g) → AlCl3*", "its_energy_eV": {"covered": {"rev-vdW-DF2": -1.74, "r²SCAN+rVV10": -2.01, "optB88-vdW": -1.82, "RPBE": 0.14, "range": "2.15 eV, 151% of their mean size (0.27 eV without RPBE)", "signs": "differ, but only by RPBE's"}, "clean": {"rev-vdW-DF2": -2.54, "r²SCAN+rVV10": -2.66, "optB88-vdW": -2.57, "RPBE": -1.67}}, "rise_from_the_clean_face_eV": {"rev-vdW-DF2": 0.8, "r²SCAN+rVV10": 0.65, "optB88-vdW": 0.76, "RPBE": 1.82, "range": "1.17 eV, 116% of their mean size (0.15 eV without RPBE)", "signs": "agree"}, "in_rev-vdW-DF2": {"bonded": "Al to 4 Al and 1 Ru; Cl to 1 Al (×2)", "bonded_on_the_clean_face": "Al to 4 Al and 1 Ru; Cl to 1 Al (×3)", "bonds_to_the_slab_Å": {"Al1–Ru(s)": [2.46], "Al1–Al(s)": [2.72, 2.78, 2.93, 2.99], "Cl3–Al(s)": [2.52], "Cl4–Al(s)": [2.41]}, "own_bonds_Å": {"Al1–Cl2": 2.19, "Al1–Cl3": 2.29, "Al1–Cl4": 2.33}, "bader_charge_e": -0.45, "bader_charges_e": {"Al1": 2.08, "Cl2": -0.8, "Cl3": -0.86, "Cl4": -0.86}, "work_function_eV": {"the_layer_alone": 3.54, "with_it": 3.9}, "wavenumbers_cm-1": "76 109 113 134 146 172 176 179 228 319 357 454", "to_the_nearest_spectators_Å": ["Cl2–H(l) 2.55", "Cl4–H(l) 2.57", "Cl3–H(l) 2.62"], "structure_Å": "Al1 0.00 0.00 1.59; Cl2 -0.52 1.52 3.07; Cl3 -0.63 -2.04 2.43; Cl4 2.18 -0.31 2.33; Ru(s) -0.17 0.06 -0.87; Al(s) -0.15 2.37 -0.13; Al(s) -2.49 0.10 -0.06; Al(s) -0.22 -2.24 -0.04; Al(s) 2.17 0.05 -0.05; H(l) -1.39 3.78 2.27; H(l) 4.18 1.32 2.28; H(l) 1.64 -3.32 2.28"}, "notes": ["Some of the clean face's values are from a cell of another width."], "run_times": ["a search for a fragment's layers with the learned potential PET-MAD (302 atoms): 15,722 s on 16 vCPUs (Intel Xeon).", "anneals by molecular dynamics, and relaxations with a learned potential, and not DFT (190 atoms): 72 s on one shared H100.", "relaxations with a learned potential, and not DFT, 2 runs (190 to 194 atoms): 3 to 4 s each on one shared H100.", "rev-vdW-DF2 relaxation of a slab in our DFT code, 11 runs (190 to 194 atoms): 452 to 3,263 s each on 16 vCPUs (AMD EPYC, Intel Xeon).", "rev-vdW-DF2 single point on a slab in our DFT code, with a search for lower electronic states, 4 runs (190 to 194 atoms): 155 to 1,295 s each on 16 vCPUs (AMD EPYC, Intel Xeon).", "a search for a fragment's poses with the learned potential PET-MAD (130 atoms): 693 s on 16 vCPUs (AMD EPYC).", "a search for a fragment's poses among spectators with the learned potential PET-MAD (194 atoms): 3,567 s on 16 vCPUs (Intel Xeon).", "r²SCAN+rVV10 single point on a slab in our DFT code, with a search for lower electronic states, 3 runs (190 to 194 atoms): 278 to 627 s each on 16 vCPUs (AMD EPYC, Intel Xeon).", "optB88-vdW single point on a slab in our DFT code, with a search for lower electronic states, 3 runs (190 to 194 atoms): 149 to 191 s each on 16 vCPUs (AMD EPYC, Intel Xeon).", "RPBE single point on a slab in our DFT code, with a search for lower electronic states, 3 runs (190 to 194 atoms): 105 to 313 s each on 16 vCPUs (AMD EPYC, Intel Xeon).", "rev-vdW-DF2 force constants of an adsorbate by finite differences in our DFT code (194 atoms): 996 s on 16 vCPUs (AMD EPYC).", "rev-vdW-DF2 relaxation with a molecule's height held in our DFT code, with the learned potential PET-MAD choosing the steps, 2 runs (194 atoms): 262 to 3,144 s each on 16 vCPUs (AMD EPYC, Intel Xeon)."]}